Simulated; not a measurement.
{"formula": "Sc2RuCu", "space_group": "P4/mmm", "property": "Mössbauer parameters", "of": {"nucleus": "99Ru"}, "method": {"name": "r²SCAN", "program": "dft", "known_error": "In our tests its isomer shifts missed 11 measured ones by 0.06 mm/s on average, of a range of 1.9."}, "notes": ["The parameters are for atoms at rest. Velocities are for the γ ray of 89.4 keV. The coupling is eQVzz, for the excited level's tabulated quadrupole moment Q of +231 mb (Stone, IAEA, INDC(NDS)-0833, 2021).", "The isomer shift is against Ru metal, from the density at the nucleus by a straight line that is fitted to the measured shifts of 11 sites. Four of those are complex ions, which we calculated in salts of our own choice. We haven't compared this nucleus's calculated couplings with measured ones."], "values": {"sites": {"Ru": {"isomer_shift_mm_per_s": 0.04, "quadrupole_coupling_mm_per_s": -0.67, "Vzz_1e21_V_per_m2": -8.68, "asymmetry": 0, "Vzz_axis": "along c"}}}, "structure": {"cell": {"a": 4.507, "c": 3.256}, "sites": [["Sc", "2e", 0, 0.5, 0.5], ["Ru", "1a", 0, 0, 0], ["Cu", "1c", 0.5, 0.5, 0]], "relaxed_in": "r²SCAN", "starting_structure": "a calculated one from the Open Quantum Materials Database"}, "ground_state": {"method": "r²SCAN", "program": "dft", "energy_above_hull_meV_per_atom": 24, "magnetic_order": "none"}, "notes_on_the_results": {"notes": ["By Löwdin's projections, Ru's d orbitals hold 7.65 electrons, and dxy + dx²−y² − (dxz + dyz)/2 − dz² is 0.00, with z along the axis of Vzz. These counts move charge from anions to cations, so they compare only between sites with like neighbours, and to about 0.03 electron. A positive imbalance makes Vzz more positive, but uneven p orbitals, which aren't counted, often outweigh it.", "The remaining notes are on the crystal's structure and ground state.", "The crystal lies 24 meV per atom above another structure of this formula, one from OQMD in space group P4/mmm too but with its atoms arranged differently."]}, "run_times": {"this_property": ["r²SCAN single point with electric field gradients (4 atoms, 14,904 k-points): 21 s on 16 vCPUs (AMD EPYC).", "r²SCAN single point with electric field gradients (4 atoms, 5,746 k-points): 24 s on 4 vCPUs (AMD EPYC).", "r²SCAN single point (4 atoms, 3,146 k-points): 21 s on 4 vCPUs (AMD EPYC).", "Together these used 8.6 vCPU-minutes."]}}